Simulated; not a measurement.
{"formula": "Cs3RbNa2Bi2", "space_group": "P3m1", "property": "spin–orbit splittings at the band edges", "method": {"name": "r²SCAN with spin–orbit coupling", "program": "dft", "known_error": "In our tests on 11 semiconductors with no atom heavier than tellurium, r²SCAN's split-off energies were typically 5% under the measured ones (in Carrier and Wei, arXiv:cond-mat/0403409), while its gaps are usually too narrow, and its spin splittings have had only one test against measurement (Sakano et al., arXiv:1205.3005)."}, "notes": ["The bands, and so the gap, were made self-consistent with spin–orbit coupling, with no atom moved.", "The remaining notes are on the crystal's structure and ground state.", "Without spin–orbit coupling, the gap in r²SCAN+rVV10 of a compound of Pb, Bi or Po can be far wider than the real one, as it is in PbTe and Bi₂Te₃.", "With spin–orbit coupling a gap in r²SCAN+rVV10 is usually too narrow, so it needn't be nearer the real one than the gap without."], "caution": "Some of these results are doubtful; see the notes after them.", "structure": {"cell": {"a": 5.843, "c": 12.327}, "sites": [["Cs", "1a", 0, 0, 0], ["Cs", "1a", 0, 0, 0.3302], ["Cs", "1b", "1/3", "2/3", 0.5036], ["Rb", "1b", "1/3", "2/3", 0.83], ["Na", "1c", "2/3", "1/3", 0.1626], ["Na", "1c", "2/3", "1/3", 0.6757], ["Bi", "1a", 0, 0, 0.6718], ["Bi", "1b", "1/3", "2/3", 0.1631]], "relaxed_in": "r²SCAN+rVV10", "starting_structure": "a calculated one from the Open Quantum Materials Database"}, "values": {"r²SCAN_gap_without_the_coupling_eV": 0.48, "r²SCAN_gap_with_the_coupling_eV": 0.06, "valence_top_at": "Γ", "conduction_bottom_at": "Γ", "valence_spin_splitting_meV": 0, "valence_spin_splitting_coefficient_α_eV_Å": "under 0.05", "conduction_spin_splitting_meV": 0, "conduction_spin_splitting_coefficient_α_eV_Å": "under 0.05"}, "ground_state": {"method": "r²SCAN+rVV10", "program": "dft", "energy_above_hull_meV_per_atom": 5, "magnetic_order": "none"}, "notes_on_the_results": {"notes": ["In so narrow a gap the coupling may have inverted the bands, which this calculation doesn't check.", "Without the coupling, neither edge is a threefold level that lies clear of the other bands, so no split-off energy is given.", "Spins at the valence edge: the band's two branches lie within 1 meV of each other. Near Γ they have no splitting that is linear in k, or one with a coefficient under 0.05 eV Å.", "Spins at the conduction edge: the band's two branches lie within 1 meV of each other. Near Γ they have no splitting that is linear in k, or one with a coefficient under 0.05 eV Å. The fit gives about 0.044, which is too small to be resolved here."]}, "run_times": {"this_property": ["r²SCAN single point, 2 runs (8 atoms): 14 s (36 k-points) and 20 s (144 k-points) on 4 vCPUs (Intel Xeon).", "r²SCAN single point with band energies (8 atoms, 81 k-points, bands at 76 k-points): 28 s on 16 vCPUs (Intel Xeon).", "r²SCAN single point with band energies (8 atoms, 81 k-points, bands at 4 k-points): 18 s on 4 vCPUs (Intel Xeon).", "r²SCAN+SOC single point with band energies (8 atoms, 75 k-points, with a search for the band edges over many further k-points): 18 s on 16 vCPUs (AMD EPYC).", "Together these used 16 vCPU-minutes."]}}